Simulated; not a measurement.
{"material": "amorphous Hf₀.₇B₀.₃O₁.₈₅ on GaP", "family": "amorphous insulators on silicon, germanium and other cubic channels", "design": {"channel": "GaP", "host": "Hf", "guest": "B", "share": 0.3, "nitrogen": 0}, "what": "one periodic stack of amorphous Hf₀.₇B₀.₃O₁.₈₅ and GaP(001), with two interfaces", "formula": "Ga48Hf28B12O86P40", "method": "A stack is periodic, with two abrupt interfaces on GaP(001), and has no native oxide, interlayer, hydrogen or fixed charge. Both of the channel's faces end in Ga. The insulator has just enough extra anions to take the electrons of the faces' cut bonds. The insulator was melted and quenched between the faces by the learned potential PET-MAD, with every mass set to 25 u, under restraints that keep the channel whole, its back bonds free of anions, the anions apart and the film unpolarised. Then r²SCAN relaxed it for up to about eight steps at one k-point, with the channel's inner planes held, and lined up the two sides by the potentials at their atoms. The insulator's edges are medians over 6 cells of the glass alone, which PET-MAD quenched and r²SCAN relaxed. They are from PBE0 with 1/ε∞ of exact exchange, in one snapshot of PET-MAD's zero-point and 300 K vibrations. The channel's edges are HSE06's at r²SCAN's lattice, with the valence edge raised as spin–orbit coupling raises r²SCAN's. The code is our DFT code, but for the channel's lattice and spin–orbit shift and the glass's ε∞, which are VASP's.", "check_against_measurements": {"summary": "This method failed its check, against internal photoemission from one group on 12 channels and photoemission from seven groups on silicon. Between channels, a change in the insulator's conduction edge over the channel's valence edge was 0.68 eV off (root mean square), where 0.5 was allowed and predicting no change gives 0.70. A change of insulator was 0.69 eV off for electrons, against 0.64, and 0.87 for holes, against 0.92. Without silica, both were about twice as far off as predicting no change. Against internal photoemission, the conduction edges of insulators other than silica lay 0.5 eV too low on silicon, on average, and 0.5 eV too high on germanium. Barriers for holes were 0.7 eV too high on average, and Al₂O₃'s and HfO₂'s on silicon 0.9 to 2.3 eV too high. Nine of the alloy channels weren't compared, SiGe among them. The channel's gap, which the barrier for electrons subtracts, is unchecked, as are the density, the permittivity and the bonds.", "properties": {}}, "caveats": ["The potential feels no long-range field, and it sets where the ions near the interface end up, and so the interface's dipole. Melting eight pairs again in r²SCAN moved their mean barriers by up to 0.7 eV, and the standard errors leave that out.", "A stack has a gap if r²SCAN gives it over 0.3 eV at its one k-point. The others are averaged in, and the mean is unsound if they are the majority.", "By our own rule, a cell is partly crystallised if its cations' strongest Bragg peak is over half a perfect crystal's. Glassy ones have 0.15 to 0.4 of it, and some lie between.", "The hybrid's gaps of these glasses can miss those of real films by about 2 eV either way. Silica's is 9.9 eV against a measured 8.9 (Afanas'ev and Stesmans, 2000)."], "this_stack": {"electron_barrier_ev": 1.701, "hole_barrier_ev": 2.876, "r2scan_gap_at_one_k_point_ev": 2.372}, "mean_of_all_stacks": {"electron_barrier_ev": 1.856, "hole_barrier_ev": 2.72, "percent_with_a_gap": 100.0}, "partly_crystallised": false, "strongest_bragg_peak_of_the_cations": 0.215, "mean_atom_of_the_channel_faces": {"bonds_to_insulator_anions": 2.0, "bonds_to_insulator_cations": 0.0, "bonds_along_the_face": 0.0, "share_with_under_four_bonds": 0.0}, "largest_force_left_ev_angstrom": 0.086, "quench_ps": 13.8, "structure_from_learned_potential": {"lattice_angstrom": [[10.9, 0.0, 0.0], [0.0, 10.9, 0.0], [0.0, 0.0, 30.023]], "sites_fractional": [["Ga", 0.0043, 0.0217, 0.4468], ["Ga", 0.2165, 0.2255, 0.4581], ["Ga", 0.0162, 0.5073, 0.4475], ["Ga", 0.2411, 0.7467, 0.4543], ["Ga", 0.5222, 0.0098, 0.4592], ["Ga", 0.7509, 0.2319, 0.4512], ["Ga", 0.5063, 0.5271, 0.4573], ["Ga", 0.7241, 0.7256, 0.4507], ["P", 0.1345, 0.3711, 0.4057], ["P", 0.3728, 0.1222, 0.4163], ["P", 0.1288, 0.8808, 0.409], ["P", 0.3805, 0.6375, 0.4073], ["P", 0.6244, 0.3797, 0.4138], ["P", 0.8755, 0.1319, 0.4012], ["P", 0.6261, 0.8775, 0.4088], ["P", 0.8731, 0.6219, 0.4086], ["Ga", 0.0043, 0.2558, 0.3603], ["Ga", 0.2553, 0.002, 0.3643], ["Ga", 0.0011, 0.7532, 0.3641], ["Ga", 0.2585, 0.5055, 0.3631], ["Ga", 0.4983, 0.2527, 0.3672], ["Ga", 0.75, 0.9983, 0.3619], ["Ga", 0.5023, 0.7562, 0.3622], ["Ga", 0.7471, 0.4955, 0.3638], ["P", 0.125, 0.125, 0.3177], ["P", 0.375, 0.375, 0.3177], ["P", 0.125, 0.625, 0.3177], ["P", 0.375, 0.875, 0.3177], ["P", 0.625, 0.125, 0.3177], ["P", 0.875, 0.375, 0.3177], ["P", 0.625, 0.625, 0.3177], ["P", 0.875, 0.875, 0.3177], ["Ga", 0.0, 0.0, 0.2723], ["Ga", 0.25, 0.25, 0.2723], ["Ga", 0.0, 0.5, 0.2723], ["Ga", 0.25, 0.75, 0.2723], ["Ga", 0.5, 0.0, 0.2723], ["Ga", 0.75, 0.25, 0.2723], ["Ga", 0.5, 0.5, 0.2723], ["Ga", 0.75, 0.75, 0.2723], ["P", 0.125, 0.375, 0.2269], ["P", 0.375, 0.125, 0.2269], ["P", 0.125, 0.875, 0.2269], ["P", 0.375, 0.625, 0.2269], ["P", 0.625, 0.375, 0.2269], ["P", 0.875, 0.125, 0.2269], ["P", 0.625, 0.875, 0.2269], ["P", 0.875, 0.625, 0.2269], ["Ga", 0.0, 0.25, 0.1815], ["Ga", 0.25, 0.0, 0.1815], ["Ga", 0.0, 0.75, 0.1815], ["Ga", 0.25, 0.5, 0.1815], ["Ga", 0.5, 0.25, 0.1815], ["Ga", 0.75, 0.0, 0.1815], ["Ga", 0.5, 0.75, 0.1815], ["Ga", 0.75, 0.5, 0.1815], ["P", 0.125, 0.125, 0.1361], ["P", 0.375, 0.375, 0.1361], ["P", 0.125, 0.625, 0.1361], ["P", 0.375, 0.875, 0.1361], ["P", 0.625, 0.125, 0.1361], ["P", 0.875, 0.375, 0.1361], ["P", 0.625, 0.625, 0.1361], ["P", 0.875, 0.875, 0.1361], ["Ga", 0.0015, 0.9993, 0.0905], ["Ga", 0.2522, 0.2502, 0.0903], ["Ga", 0.005, 0.4964, 0.0911], ["Ga", 0.2565, 0.7464, 0.0892], ["Ga", 0.4995, 0.9972, 0.0907], ["Ga", 0.7528, 0.2484, 0.0901], ["Ga", 0.5052, 0.4957, 0.0882], ["Ga", 0.7535, 0.7455, 0.0896], ["P", 0.1324, 0.3749, 0.0452], ["P", 0.3775, 0.1259, 0.0435], ["P", 0.1291, 0.8761, 0.0446], ["P", 0.3825, 0.6197, 0.0412], ["P", 0.6334, 0.3714, 0.0413], ["P", 0.8842, 0.1284, 0.0456], ["P", 0.6223, 0.8691, 0.0457], ["P", 0.8808, 0.6169, 0.0456], ["Ga", 0.0007, 0.264, 0.9982], ["Ga", 0.2628, 0.9909, 0.9995], ["Ga", 0.0254, 0.7238, 0.0046], ["Ga", 0.2491, 0.4989, 0.9966], ["Ga", 0.5287, 0.2213, 0.0], ["Ga", 0.7505, 0.0013, 0.0074], ["Ga", 0.4939, 0.7586, 0.9958], ["Ga", 0.787, 0.4732, 0.996], ["B", 0.6268, 0.1527, 0.9284], ["B", 0.3042, 0.5125, 0.6107], ["O", 0.1416, 0.6119, 0.4691], ["O", 0.4681, 0.9448, 0.6065], ["O", 0.9597, 0.4288, 0.819], ["O", 0.4715, 0.2015, 0.5544], ["O", 0.6678, 0.9244, 0.7989], ["O", 0.3173, 0.1698, 0.6998], ["O", 0.4941, 0.0469, 0.7686], ["O", 0.3289, 0.419, 0.9514], ["Hf", 0.7941, 0.7021, 0.7235], ["Hf", 0.101, 0.652, 0.9074], ["O", 0.8536, 0.8587, 0.7616], ["Hf", 0.554, 0.0568, 0.8348], ["O", 0.0315, 0.4273, 0.5019], ["O", 0.279, 0.3917, 0.8411], ["Hf", 0.3692, 0.8632, 0.911], ["O", 0.524, 0.4525, 0.8849], ["O", 0.631, 0.2631, 0.7353], ["O", 0.2791, 0.8109, 0.6201], ["O", 0.8216, 0.0146, 0.6593], ["B", 0.5904, 0.3756, 0.7499], ["O", 0.642, 0.6948, 0.7632], ["O", 0.1503, 0.9923, 0.6913], ["O", 0.8042, 0.3577, 0.6594], ["O", 0.6302, 0.1329, 0.4786], ["O", 0.4992, 0.4313, 0.7257], ["Hf", 0.8288, 0.0976, 0.8816], ["O", 0.2178, 0.2196, 0.8967], ["O", 0.7298, 0.8239, 0.5995], ["O", 0.2305, 0.2942, 0.5166], ["Hf", 0.6833, 0.6884, 0.5564], ["O", 0.0963, 0.2682, 0.7817], ["O", 0.496, 0.9288, 0.5106], ["O", 0.8348, 0.8754, 0.981], ["O", 0.4295, 0.9457, 0.8574], ["O", 0.5034, 0.2162, 0.9365], ["B", 0.7949, 0.9255, 0.795], ["O", 0.7354, 0.188, 0.8239], ["O", 0.6264, 0.4309, 0.789], ["O", 0.8255, 0.2453, 0.5067], ["Hf", 0.4891, 0.1477, 0.714], ["O", 0.952, 0.4947, 0.6818], ["O", 0.3784, 0.8778, 0.9792], ["O", 0.7418, 0.5593, 0.6857], ["O", 0.1203, 0.6919, 0.6538], ["Hf", 0.4041, 0.8352, 0.5544], ["O", 0.1233, 0.3521, 0.6983], ["O", 0.8884, 0.9168, 0.4678], ["Hf", 0.3117, 0.2529, 0.5783], ["O", 0.0164, 0.88, 0.6314], ["O", 0.7907, 0.7655, 0.5067], ["O", 0.9839, 0.1729, 0.6763], ["Hf", 0.0954, 0.3401, 0.8535], ["O", 0.2509, 0.0282, 0.9367], ["O", 0.1208, 0.3053, 0.5928], ["O", 0.8963, 0.3687, 0.9718], ["O", 0.3833, 0.4794, 0.4936], ["Hf", 0.6554, 0.3403, 0.8518], ["B", 0.2379, 0.7018, 0.6379], ["B", 0.9136, 0.8808, 0.9465], ["O", 0.7675, 0.5445, 0.5784], ["O", 0.95, 0.8714, 0.5425], ["B", 0.1856, 0.1399, 0.9313], ["O", 0.6169, 0.1325, 0.6652], ["O", 0.7165, 0.239, 0.9101], ["O", 0.6237, 0.6239, 0.4853], ["Hf", 0.0207, 0.4413, 0.7524], ["O", 0.7105, 0.0521, 0.5829], ["O", 0.6511, 0.1111, 0.9748], ["Hf", 0.9518, 0.9656, 0.7074], ["O", 0.4646, 0.9678, 0.6903], ["O", 0.4958, 0.2285, 0.8485], ["O", 0.882, 0.3068, 0.7432], ["O", 0.7621, 0.475, 0.872], ["O", 0.4205, 0.7443, 0.7388], ["O", 0.7059, 0.5764, 0.9587], ["Hf", 0.5505, 0.8664, 0.7436], ["B", 0.7846, 0.42, 0.5782], ["O", 0.6881, 0.3441, 0.5726], ["Hf", 0.3018, 0.9763, 0.652], ["B", 0.2786, 0.4871, 0.8096], ["Hf", 0.7812, 0.1949, 0.6926], ["O", 0.3797, 0.5609, 0.8091], ["O", 0.668, 0.8386, 0.6934], ["Hf", 0.4906, 0.5888, 0.7602], ["O", 0.9507, 0.7743, 0.6926], ["O", 0.6385, 0.0468, 0.897], ["B", 0.8831, 0.8542, 0.5061], ["O", 0.9982, 0.784, 0.9454], ["O", 0.9142, 0.976, 0.9178], ["Hf", 0.2161, 0.4914, 0.514], ["O", 0.8616, 0.9939, 0.8249], ["O", 0.2694, 0.0984, 0.6081], ["O", 0.1814, 0.5022, 0.7817], ["O", 0.5076, 0.6953, 0.5665], ["Hf", 0.9151, 0.1751, 0.7895], ["O", 0.716, 0.6979, 0.8574], ["O", 0.893, 0.5925, 0.7641], ["O", 0.962, 0.1199, 0.5747], ["Hf", 0.6481, 0.1859, 0.5452], ["Hf", 0.9989, 0.2614, 0.5357], ["Hf", 0.8878, 0.9689, 0.5935], ["Hf", 0.0075, 0.3365, 0.6433], ["Hf", 0.8543, 0.5946, 0.8321], ["O", 0.507, 0.7379, 0.9312], ["Hf", 0.1415, 0.1771, 0.7205], ["O", 0.8145, 0.0778, 0.741], ["O", 0.2501, 0.7446, 0.8926], ["O", 0.9043, 0.376, 0.5827], ["Hf", 0.6283, 0.9522, 0.6374], ["O", 0.2806, 0.7816, 0.5111], ["O", 0.3577, 0.4007, 0.6132], ["B", 0.8272, 0.4748, 0.6763], ["O", 0.0777, 0.1431, 0.4816], ["O", 0.1007, 0.1652, 0.9627], ["O", 0.0967, 0.4738, 0.896], ["O", 0.0354, 0.0583, 0.7585], ["B", 0.0305, 0.7782, 0.6563], ["O", 0.2298, 0.5448, 0.5752], ["O", 0.3143, 0.602, 0.6429], ["O", 0.9855, 0.6833, 0.8589], ["Hf", 0.6278, 0.6049, 0.903], ["O", 0.9689, 0.1988, 0.8582], ["O", 0.1369, 0.6163, 0.9753], ["Hf", 0.3842, 0.3309, 0.8989]]}, "structure_after_r2scan": {"lattice_angstrom": [[10.9, 0.0, 0.0], [0.0, 10.9, 0.0], [0.0, 0.0, 30.023]], "sites_fractional": [["Ga", 0.0042, 0.0206, 0.4465], ["Ga", 0.2099, 0.2233, 0.4606], ["Ga", 0.0136, 0.5089, 0.4478], ["Ga", 0.2345, 0.7488, 0.4548], ["Ga", 0.5164, 0.0091, 0.4609], ["Ga", 0.7425, 0.2313, 0.4527], ["Ga", 0.5068, 0.5307, 0.4571], ["Ga", 0.7263, 0.7291, 0.4514], ["P", 0.1321, 0.3704, 0.4068], ["P", 0.3683, 0.1225, 0.4174], ["P", 0.1303, 0.8835, 0.4076], ["P", 0.3781, 0.64, 0.4081], ["P", 0.6228, 0.3812, 0.4143], ["P", 0.8713, 0.133, 0.4029], ["P", 0.6237, 0.8793, 0.4097], ["P", 0.8709, 0.623, 0.4088], ["Ga", 0.0027, 0.2547, 0.3609], ["Ga", 0.2568, 0.0034, 0.3636], ["Ga", 0.0008, 0.7538, 0.3643], ["Ga", 0.2575, 0.5047, 0.3637], ["Ga", 0.4968, 0.2521, 0.3676], ["Ga", 0.7491, 0.9979, 0.3621], ["Ga", 0.5017, 0.7563, 0.3624], ["Ga", 0.7469, 0.4953, 0.3638], ["P", 0.125, 0.125, 0.3177], ["P", 0.375, 0.375, 0.3177], ["P", 0.125, 0.625, 0.3177], ["P", 0.375, 0.875, 0.3177], ["P", 0.625, 0.125, 0.3177], ["P", 0.875, 0.375, 0.3177], ["P", 0.625, 0.625, 0.3177], ["P", 0.875, 0.875, 0.3177], ["Ga", 0.0, 0.0, 0.2723], ["Ga", 0.25, 0.25, 0.2723], ["Ga", 0.0, 0.5, 0.2723], ["Ga", 0.25, 0.75, 0.2723], ["Ga", 0.5, 0.0, 0.2723], ["Ga", 0.75, 0.25, 0.2723], ["Ga", 0.5, 0.5, 0.2723], ["Ga", 0.75, 0.75, 0.2723], ["P", 0.125, 0.375, 0.2269], ["P", 0.375, 0.125, 0.2269], ["P", 0.125, 0.875, 0.2269], ["P", 0.375, 0.625, 0.2269], ["P", 0.625, 0.375, 0.2269], ["P", 0.875, 0.125, 0.2269], ["P", 0.625, 0.875, 0.2269], ["P", 0.875, 0.625, 0.2269], ["Ga", 0.0, 0.25, 0.1815], ["Ga", 0.25, 0.0, 0.1815], ["Ga", 0.0, 0.75, 0.1815], ["Ga", 0.25, 0.5, 0.1815], ["Ga", 0.5, 0.25, 0.1815], ["Ga", 0.75, 0.0, 0.1815], ["Ga", 0.5, 0.75, 0.1815], ["Ga", 0.75, 0.5, 0.1815], ["P", 0.125, 0.125, 0.1361], ["P", 0.375, 0.375, 0.1361], ["P", 0.125, 0.625, 0.1361], ["P", 0.375, 0.875, 0.1361], ["P", 0.625, 0.125, 0.1361], ["P", 0.875, 0.375, 0.1361], ["P", 0.625, 0.625, 0.1361], ["P", 0.875, 0.875, 0.1361], ["Ga", 0.9991, 0.0005, 0.0908], ["Ga", 0.2495, 0.2516, 0.0908], ["Ga", 0.0021, 0.4977, 0.0913], ["Ga", 0.2543, 0.7472, 0.0894], ["Ga", 0.497, 0.9982, 0.0909], ["Ga", 0.7502, 0.2501, 0.0905], ["Ga", 0.5024, 0.4971, 0.0885], ["Ga", 0.7509, 0.7472, 0.09], ["P", 0.1256, 0.3731, 0.0457], ["P", 0.3716, 0.125, 0.0443], ["P", 0.1236, 0.8738, 0.045], ["P", 0.3758, 0.6178, 0.0413], ["P", 0.6282, 0.371, 0.0417], ["P", 0.8787, 0.1286, 0.0462], ["P", 0.6151, 0.8663, 0.0462], ["P", 0.875, 0.6164, 0.0461], ["Ga", 0.9911, 0.2649, 0.9986], ["Ga", 0.2554, 0.9902, 0.0007], ["Ga", 0.0205, 0.7207, 0.0053], ["Ga", 0.2402, 0.4959, 0.9971], ["Ga", 0.5216, 0.2204, 0.0011], ["Ga", 0.7437, 0.0001, 0.0095], ["Ga", 0.485, 0.757, 0.996], ["Ga", 0.7781, 0.4751, 0.9965], ["B", 0.6161, 0.1464, 0.9303], ["B", 0.2907, 0.5123, 0.6145], ["O", 0.139, 0.6114, 0.4698], ["O", 0.4411, 0.9502, 0.6086], ["O", 0.9305, 0.4172, 0.8182], ["O", 0.4546, 0.2138, 0.5582], ["O", 0.6491, 0.9175, 0.8004], ["O", 0.2919, 0.1558, 0.7018], ["O", 0.4731, 0.0397, 0.772], ["O", 0.3176, 0.4093, 0.9531], ["Hf", 0.7737, 0.6971, 0.7215], ["Hf", 0.0839, 0.6473, 0.9072], ["O", 0.8337, 0.8537, 0.7624], ["Hf", 0.5402, 0.051, 0.837], ["O", 0.0253, 0.4249, 0.5021], ["O", 0.2697, 0.3771, 0.8412], ["Hf", 0.3508, 0.8588, 0.9125], ["O", 0.5085, 0.4457, 0.8875], ["O", 0.6053, 0.2581, 0.74], ["O", 0.2536, 0.8137, 0.6207], ["O", 0.7923, 0.0147, 0.6625], ["B", 0.5663, 0.3705, 0.7547], ["O", 0.6265, 0.69, 0.7632], ["O", 0.1181, 0.9838, 0.6896], ["O", 0.7753, 0.3475, 0.6581], ["O", 0.6186, 0.1373, 0.4809], ["O", 0.4714, 0.4254, 0.7319], ["Hf", 0.8183, 0.0911, 0.8834], ["O", 0.2018, 0.2133, 0.8972], ["O", 0.7053, 0.8416, 0.5983], ["O", 0.2289, 0.2944, 0.5178], ["Hf", 0.6638, 0.7033, 0.5551], ["O", 0.0727, 0.2637, 0.7806], ["O", 0.4897, 0.9282, 0.5126], ["O", 0.8313, 0.8739, 0.9848], ["O", 0.4157, 0.9417, 0.8603], ["O", 0.4925, 0.2098, 0.938], ["B", 0.7758, 0.9186, 0.7965], ["O", 0.7197, 0.1834, 0.8263], ["O", 0.6081, 0.4284, 0.7927], ["O", 0.8164, 0.2468, 0.5082], ["Hf", 0.4631, 0.1424, 0.7183], ["O", 0.9269, 0.4806, 0.6804], ["O", 0.3702, 0.877, 0.9804], ["O", 0.7197, 0.5514, 0.6857], ["O", 0.0862, 0.6958, 0.6488], ["Hf", 0.3861, 0.8415, 0.5552], ["O", 0.0962, 0.341, 0.697], ["O", 0.9018, 0.8905, 0.4597], ["Hf", 0.2935, 0.2613, 0.5829], ["O", 0.9783, 0.8725, 0.6192], ["O", 0.7767, 0.7885, 0.5082], ["O", 0.9551, 0.1623, 0.682], ["Hf", 0.0798, 0.3387, 0.8505], ["O", 0.2371, 0.0235, 0.9377], ["O", 0.1063, 0.3165, 0.5917], ["O", 0.8897, 0.3728, 0.9722], ["O", 0.3822, 0.4801, 0.4922], ["Hf", 0.6415, 0.3346, 0.8555], ["B", 0.2068, 0.7049, 0.6367], ["B", 0.9055, 0.878, 0.9491], ["O", 0.7526, 0.5649, 0.5789], ["O", 0.885, 0.9679, 0.5323], ["B", 0.1707, 0.1352, 0.9319], ["O", 0.5882, 0.1296, 0.6701], ["O", 0.7058, 0.2336, 0.9122], ["O", 0.6215, 0.6302, 0.4862], ["Hf", 0.9946, 0.4348, 0.7507], ["O", 0.6804, 0.0749, 0.5889], ["O", 0.6427, 0.1081, 0.9767], ["Hf", 0.9253, 0.9662, 0.7105], ["O", 0.4396, 0.9622, 0.6934], ["O", 0.483, 0.2219, 0.8508], ["O", 0.8549, 0.3059, 0.7444], ["O", 0.7468, 0.4708, 0.8751], ["O", 0.4012, 0.7383, 0.7439], ["O", 0.6917, 0.5778, 0.9601], ["Hf", 0.5299, 0.8605, 0.7453], ["B", 0.7706, 0.4405, 0.5757], ["O", 0.6739, 0.3663, 0.5668], ["Hf", 0.2788, 0.9779, 0.6538], ["B", 0.2585, 0.4783, 0.8128], ["Hf", 0.7542, 0.1922, 0.6955], ["O", 0.3532, 0.5598, 0.8118], ["O", 0.644, 0.8343, 0.6939], ["Hf", 0.4735, 0.5842, 0.7654], ["O", 0.9189, 0.7819, 0.6869], ["O", 0.628, 0.0409, 0.899], ["B", 0.8574, 0.8849, 0.5012], ["O", 0.988, 0.7805, 0.9463], ["O", 0.9046, 0.9742, 0.9207], ["Hf", 0.2165, 0.4872, 0.5129], ["O", 0.8417, 0.9856, 0.8272], ["O", 0.2473, 0.1062, 0.6115], ["O", 0.1513, 0.4888, 0.7896], ["O", 0.4886, 0.701, 0.5664], ["Hf", 0.893, 0.1744, 0.791], ["O", 0.69, 0.6875, 0.8555], ["O", 0.8759, 0.5903, 0.763], ["O", 0.9323, 0.1628, 0.5926], ["Hf", 0.6281, 0.2015, 0.5465], ["Hf", 0.9826, 0.2688, 0.5358], ["Hf", 0.8568, 0.9978, 0.5959], ["Hf", 0.98, 0.3189, 0.6396], ["Hf", 0.8322, 0.5869, 0.8316], ["O", 0.4893, 0.732, 0.9314], ["Hf", 0.1159, 0.1701, 0.7213], ["O", 0.7894, 0.0759, 0.7446], ["O", 0.2306, 0.7425, 0.8929], ["O", 0.8893, 0.3965, 0.5815], ["Hf", 0.6021, 0.954, 0.6395], ["O", 0.2617, 0.7982, 0.5112], ["O", 0.3403, 0.4003, 0.6226], ["B", 0.8023, 0.4646, 0.6749], ["O", 0.0691, 0.1426, 0.4847], ["O", 0.0888, 0.1611, 0.9643], ["O", 0.0876, 0.4706, 0.8934], ["O", 0.013, 0.0526, 0.7614], ["B", 0.9955, 0.7825, 0.6491], ["O", 0.2388, 0.5382, 0.5735], ["O", 0.2816, 0.6055, 0.6451], ["O", 0.9588, 0.6748, 0.861], ["Hf", 0.6103, 0.5989, 0.9043], ["O", 0.9549, 0.1945, 0.8588], ["O", 0.1267, 0.6108, 0.9747], ["Hf", 0.3687, 0.321, 0.9003]]}, "definitions": "The barrier for holes is the channel's valence edge less the insulator's, and that for electrons is the insulator's conduction edge less the channel's. By our own rule, the glass's valence edge passes over one filled level for every 20 anions, which in oxides usually puts it 0.2 to 0.7 eV under the highest, and with nitrogen can put it further. Its conduction edge passes over up to as many empty levels that are spread over fewer than ten atoms.", "run_times": ["r²SCAN and HSE06 on the channel's crystal in our DFT code (8 atoms): 15 s on 16 vCPUs (AMD EPYC).", "melt, quench and vibrations of the glass with PET-MAD, 6 runs (114 atoms): 2,538 to 2,713 s each on 4 vCPUs (AMD EPYC).", "r²SCAN relaxation of the glass in our DFT code, 6 runs (114 atoms): 170 to 969 s each on 16 vCPUs (AMD EPYC, Intel Xeon).", "levels of the glass in our DFT code, once with HSE06 and twice with dielectric-dependent PBE0, 6 runs (114 atoms): 505 to 909 s each on 16 vCPUs (AMD EPYC, Intel Xeon).", "melt and quench of the insulator on the channel with PET-MAD, 10 runs (214 atoms): 488 to 1,560 s each on 16 vCPUs (AMD EPYC, Intel Xeon).", "r²SCAN relaxation of the stack in our DFT code, 10 runs (214 atoms): 179 to 693 s each on 16 vCPUs (AMD EPYC, Intel Xeon)."]}